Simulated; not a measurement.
{"formula": "Zr6PtSi2", "space_group": "P-62m", "property": "electric field gradients and quadrupole couplings", "method": {"name": "r²SCAN", "program": "dft", "known_error": "These runs use's own PAW data, which differ from the ground state's."}, "notes": ["The gradients are for atoms at rest. Vzz is the tensor's principal value of largest size. A coupling is the size of eQVzz/h, for the isotope's tabulated quadrupole moment Q (Stone, IAEA, INDC(NDS)-0833, 2021). A site's number counts its element's sites in the structure's order.", "Spin–orbit coupling is left out, which can move the gradients at and beside Pt. In our tests it moved some heavy elements' by next to nothing, and Bi's in Bi₂Se₃ by over half.", "We haven't compared a gradient at Pt with measurement, so the known error doesn't cover it."], "caution": "Some of these results are doubtful; see the notes after them.", "structure": {"cell": {"a": 7.583, "c": 3.623}, "sites": [["Zr", "3f", 0.4122, 0, 0], ["Zr", "3g", 0.7361, 0, 0.5], ["Pt", "1a", 0, 0, 0], ["Si", "2d", "1/3", "2/3", 0.5]], "relaxed_in": "r²SCAN", "starting_structure": "a calculated one from the Alexandria database"}, "values": {"sites": {"Zr1": {"Vzz_1e21_V_per_m2": -2.23, "asymmetry": 0.6, "isotope": "91Zr", "quadrupole_coupling_size_MHz": 9.5, "highest_NQR_line_MHz": 2.69}, "Zr2": {"Vzz_1e21_V_per_m2": -2.13, "asymmetry": 0.49, "isotope": "91Zr", "quadrupole_coupling_size_MHz": 9.05, "highest_NQR_line_MHz": 2.6}, "Pt": {"Vzz_1e21_V_per_m2": 42.0, "asymmetry": 0.0, "Vzz_axis": "along c"}, "Si": {"Vzz_1e21_V_per_m2": 2.14, "asymmetry": 0.0}}}, "ground_state": {"method": "r²SCAN", "program": "dft", "energy_above_hull_meV_per_atom": 78, "magnetic_order": "none"}, "notes_on_the_results": {"notes": ["By Löwdin's projections in the DFT code, Pt's d orbitals hold 8.78 electrons, and dxy + dx²−y² − (dxz + dyz)/2 − dz² is +0.02, with z along the axis of Vzz. These counts move charge from anions to cations, so they compare only between sites with like neighbours, and to about 0.03 electron. A positive imbalance makes Vzz more positive, but uneven p orbitals, which aren't counted, often outweigh it.", "The gradient at Pt is what is left of large parts that cancel.", "At Zr1, Zr2 and Si, a coarser mesh of k-points may change the gradient by up to a quarter, or by 0.04 × 10²¹ V/m² where it is small."]}, "run_times": {"this_property": ["r²SCAN single point with electric field gradients (9 atoms, 2,783 k-points): 1.8 min on 4 vCPUs (Intel Xeon).", "r²SCAN single point with electric field gradients on a coarser k-mesh as a check (9 atoms, 1,458 k-points): 51 s on 4 vCPUs (Intel Xeon).", "r²SCAN single point (9 atoms, 686 k-points): 28 s on 4 vCPUs (AMD EPYC).", "Together these used 13 vCPU-minutes."]}}